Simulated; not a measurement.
{"formula": "Ag5Ni2F12", "space_group": "C2/m", "property": "a calculation that gave no result", "of": {"calculation": "a fit to the energies of spin orders", "settings": {"transition": "Curie"}}, "method": {"name": "a fit to the energies of spin orders, for the crystal as relaxed in r²SCAN+U (U = 2.4 eV on Ni)", "program": "The DFT code for the ground state"}, "notes": ["The remaining notes are on the crystal's structure and ground state.", "r²SCAN+U can choose the wrong magnetic order, or give one to a crystal that really has none."], "caution": "The crystal's structure or ground state is in some doubt; see the notes after the results.", "structure": {"cell": {"a": 12.434, "b": 5.984, "c": 7.321, "beta": 105.37}, "sites": [["Ag", "2a", 0, 0, 0], ["Ag", "4i", 0.2917, 0, 0.6486], ["Ag", "4i", 0.3294, 0, 0.1265], ["Ni", "4h", 0, 0.2452, 0.5], ["F", "4i", 0.0354, 0, 0.3445], ["F", "4i", 0.4742, 0, 0.6637], ["F", "8j", 0.1341, 0.2407, 0.0471], ["F", "8j", 0.1606, 0.2651, 0.6477]], "relaxed_in": "r²SCAN+U (U = 2.4 eV on Ni)", "starting_structure": "a calculated one from the Alexandria database"}, "ground_state": {"method": "r²SCAN+U", "program": "dft", "energy_above_hull_meV_per_atom": 32, "magnetic_order": "ferrimagnetic", "kind_of_order_is_decided_in_this_method": false}, "notes_on_the_results": {"notes": ["The calculation in r²SCAN+U (U = 2.4 eV on Ni) gave no ordering temperature. The couplings were to be fitted to the energies of collinear orders. 13 runs were made, in cells of up to 38 atoms, of which 5 are left out, for moments that changed their sizes or directions. The k-meshes have 36 to 72 points. That leaves too few to fix the couplings, so there are no values. Spins that turn over or change size with their order don't follow a Heisenberg model.", "The remaining notes are on the crystal's structure and ground state.", "The magnetic order is undecided, since the lowest states are too close to rank with confidence.", "The gap depends on the order: in r²SCAN+U and on the same k-points, another state, with opposed spins and no net moment, has a gap that is 0.08 eV narrower.", "The crystal has moments on Ag, which has no U, and in our tests on such compounds the gap in r²SCAN+U was typically a third of HSE06's."]}, "run_times": {"this_calculation": ["r²SCAN+U single point, 13 runs (spin-polarised): from 9 s (19 atoms, 72 k-points) to 55 s (38 atoms, 40 k-points) on 16 vCPUs (AMD EPYC), summing to 6.1 min."]}}